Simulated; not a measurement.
{"formula": "EuGaF6", "space_group": "Fm-3m", "property": "effective masses", "method": {"name": "r²SCAN without spin–orbit coupling or phonons, as the bare bands' conductivity masses, averaged over each edge's carriers at 300 K", "program": "The DFT code and BoltzTraP2 26.3.1"}, "notes": ["The distance to the next band is the least at one k-point, among the states within 0.1 eV of the edge.", "The masses are averaged over magnetic domains.", "A density-of-states mass is that of one band with both spins which would hold as many carriers.", "Spin–orbit coupling on its heavy atoms can change the masses markedly.", "The moments are held in their order, which a real crystal may have lost at 300 K. Another order, even of nearly the same energy, can halve or double a heavy mass.", "The remaining notes are on the crystal's structure and ground state.", "r²SCAN puts Eu's filled 4f levels too high, which narrows the gap of a compound of divalent Eu or closes it, and its volume can be 5% too small. It also binds trivalent Eu too weakly, by about 0.6 eV for each Eu atom beyond its usual error, in our test against measurement.", "Beside the open 4f shell of trivalent Ce, Eu or Yb, the gap in r²SCAN usually opens at the 4f levels, and was 4 to 8 times too narrow in our tests on five oxides.", "r²SCAN can choose the wrong magnetic order, or give one to a crystal that really has none."], "caution": "Some of these results are doubtful; see the notes after them.", "values": {"electron_mass_mₑ": 13, "electron_density_of_states_mass_mₑ": 6.4, "effective_density_of_conduction_states_at_300_K_per_cm3": 4e+20, "conduction_bottom_at": "L", "distance_to_the_next_conduction_band_of_its_spin_eV": "over 5", "distance_to_the_conduction_bottom_of_the_other_spin_eV": 3.75, "hole_mass_mₑ": 17, "hole_density_of_states_mass_mₑ": 15, "effective_density_of_valence_states_at_300_K_per_cm3": 1.4e+21, "valence_top_at": "L", "distance_to_the_next_valence_band_of_its_spin_eV": 0.0, "distance_to_the_valence_top_of_the_other_spin_eV": 1.41}, "structure": {"cell": {"a": 8.229}, "sites": [["Eu", "4a", 0, 0, 0], ["Ga", "4b", 0.5, 0.5, 0.5], ["F", "24e", 0.2707, 0, 0]], "relaxed_in": "r²SCAN", "starting_structure": "a calculated one from the Alexandria database"}, "ground_state": {"method": "r²SCAN", "program": "dft", "energy_above_hull_meV_per_atom": 58, "magnetic_order": "ferromagnetic", "kind_of_order_is_decided_in_this_method": false}, "notes_on_the_results": {"notes": ["Electrons, whose edge lies at L: 12.7 mₑ in all directions. Their density-of-states mass, that of one band with both spins which would hold as many carriers as all their valleys do, is 6.35 mₑ. At the edge's own wavevector, the next band of its spin lies 6.76 eV higher. Among the states within 0.1 eV of the edge, that vertical distance falls to about 5.47 eV. The other spin's edge lies about 3.75 eV higher.", "The gap of these bands, 0.83 eV, is well under HSE06's, 5.11, so their edges may be other states than the real ones, or have other shapes.", "The remaining notes are on the crystal's structure and ground state.", "Its Eu has a moment of about 6 μB, which marks it as trivalent, or nearly so. The real trivalent ion has no moment in its ground state, since its orbital moment, which is left out here, cancels its spin. r²SCAN also puts its one empty majority-spin 4f level at or just above the Fermi level, which closes any real gap or makes it far too narrow.", "The magnetic order is undecided, since the lowest states are too close to rank with confidence.", "A distortion to a lower symmetry strains the crystal by up to 1.4% and shifts atoms by up to 0.01 Å, which is averaged out in the structure that is given."], "on_the_method": {"known_error": "We have no test on magnets or on bands as narrow as its electrons' and holes', whose masses depend strongly on the functional, and whose real carriers often hop as small polarons."}}, "run_times": {"this_property": ["r²SCAN single point with band energies (8 atoms, 7×7×7 k-mesh, bands at 44 k-points, spin-polarised): 16 s on 4 vCPUs (Intel Xeon).", "r²SCAN single point with band energies, 3 runs (8 atoms, 7×7×7 k-mesh, spin-polarised): from 14 s to 20 s (both of those: bands at 320 k-points) on 16 vCPUs (Intel Xeon), summing to 52 s.", "BoltzTraP2, band interpolation and Boltzmann transport (8 atoms, 4 bands, 143 irreducible k-points): 4 s on 4 vCPUs (AMD EPYC).", "Together these used 15 vCPU-minutes."]}}